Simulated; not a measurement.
{"material": "A free film of θ (C2/m) Al2O3 with (100) faces, 6 layers of cations thick, in a 2×1 cell, at its crystal's own lattice, with 3 × (HF taken up) on each face of the cell", "series": ["A free film of θ (C2/m) Al2O3 with (100) faces, 6 layers of cations thick, in a 2×1 cell, at its crystal's own lattice, with both faces ended alike. What changes is the ending.", "A free film of θ (C2/m) Al2O3 with (100) faces, 6 layers of cations thick, in a 2×1 cell, at its crystal's own lattice, with n × (HF taken up) on each face of the cell. What changes is the number n."], "method": "Plane-wave PAW DFT in VASP 6.6.1, with static nuclei and a 600 eV cutoff, on a neutral periodic film of Al24O36F6H6 with 14 Å of vacuum and a dipole correction. It was cut from the crystal's r²SCAN+rVV10 structure (indexed on a cell of 11.771, 2.904 and 5.610 Å at 90.0°, 104.0° and 90.0°), with a face of 5.807 × 5.610 Å at 90.0°. Energies are on a 2×2 k-mesh that is shifted off Γ. Levels are on a 2×2 one with Γ, which can miss a band's edge, and so are HSE06's energies, as differences from r²SCAN+rVV10's. One-shot HSE06 is HSE06's energy and levels on r²SCAN+rVV10's orbitals, without self-consistency. There is no vibrational energy, substrate or electrode. The learned potential PET-MAD, with an electrostatic term of ours, relaxed 838 arrangements of a face on 2 cuts of the crystal, with the inside held, and then 64 whole films. With its steps, r²SCAN+rVV10 relaxed 5 structures, and this is the lowest that keeps the phase. The others ended +0.00, +0.30, +0.34 and +0.39 eV from it. No larger cell was searched, and no other phase unless the film fell into it. Its cations were cut only as they can be in the face's smallest cell. Every atom was free, with no symmetry. The other functionals' values are single points on that structure and on its crystal's. By our own marks, a film keeps its phase if at most a twentieth of its middle layers' bonds break, as few are new, and as vectors they lie within 0.35 Å of the crystal's on average. A bond that moves by over 1.2 Å counts as broken.", "known_errors": ["We have no measured energy for this sort of ending.", "The crystals' ionisation energies in HSE06, one-shot or self-consistent, against 9 from photoemission on oxides and GaN: 7% off on average (our mark is 10%), and 3 are too large in size; the changes between them are 71% off (mark 50%), and 24 of 27 go the right way. This missed our marks.", "A search with twice the effort, from another seed, found a lower form, by over 0.02 J/m², in 3 of 34 films with an ending or moved ions that keep their phase. The largest gain was 0.09 J/m², or 8% of their mean surface energy.", "The records give the forms so found, but a film with no such start may have missed as much.", "With hydrogen on the faces, the levels depend on which of several nearly tied arrangements is lowest. In 33 of our first 94 watered films with several forms, those within 0.1 eV of each other differed by over 0.5 eV in the vacuum's step, and by up to 1.9 eV, or 30% of an ionisation energy.", "In PBEsol, Quantum ESPRESSO's energies for each area differ from VASP's by 1.1% on average, in 82 of our bare films.", "On average over the 27 of our bare Al2O3 films that had both, one-shot HSE06 differs from self-consistent HSE06 by 0.2% in the energy for each area, +0.06 eV (+0.8%) in the ionisation energy and -0.01 eV (-0.2%) in the gap."], "doubts": ["Some of these results are doubtful; see the notes after them."], "thickness_at_the_crystal's_density_nm": 1.71, "r²SCAN+rVV10_phase": "Of the 52 bonds that its middle has as cut, it has broken 0, and it has made 0 new. As vectors they lie 0.00 Å from the crystal's. The coordination there is 4.9. So it keeps its phase.", "energies": {"about": "The film's energy over that of its crystal and the gases, for the area of its two faces, so it's their mean. The cell takes up 6 HF, as free molecules at 0 K.", "surface_energy_J_per_m2": {"r²SCAN+rVV10": -0.729, "r²SCAN": -0.793, "PBEsol": -0.805, "LDA": -1.093, "one-shot HSE06": -0.682}, "the_compound's_usual_phase": "α (corundum, R-3c)", "the_film's_energy_over_that_phase's_crystal_and_the_gases_meV_per_cation": {"r²SCAN+rVV10": -46.5, "r²SCAN": -79.8, "PBEsol": -41.8, "LDA": -57.3, "one-shot HSE06": -70.4}, "its_own_crystal's_part_of_that_meV_per_cation": {"r²SCAN+rVV10": 76.9, "r²SCAN": 54.6, "PBEsol": 94.7, "LDA": 127.8, "one-shot HSE06": 45.1}, "coverage": "9.21 × (HF taken up) per nm²", "energy_of_the_change_from_the_bare_film_eV": {"for": "each (HF taken up)", "r²SCAN+rVV10": -1.17, "r²SCAN": -1.077, "PBEsol": -1.041, "LDA": -1.36, "one-shot HSE06": -0.92, "methods_agree_on_the_sign": "yes"}}, "r²SCAN+rVV10_stress": {"about": "The film's stress beyond its crystal's, as the mean of its two faces. It's positive where a face would shrink, and x is along the cell's first axis.", "surface_stress_N_per_m": {"xx": -0.94, "yy": 0.88, "xy": 0.03}}, "levels_eV": {"the_top's_vacuum_over_the_bottom's": {"r²SCAN+rVV10": 0.0, "r²SCAN": 0.0, "PBEsol": 0.0, "LDA": 0.0}, "about_the_edges": "Against the vacuum beside each face. The film's own edges are its last filled and first empty levels, wherever in the film they lie. The crystal's edges are those of the bulk, placed by the mean potential at the middle layers' cations, so they leave out surface states and confinement.", "the_film's_own_edges": {"r²SCAN+rVV10": {"top": {"ionisation_energy": 8.38, "electron_affinity": 2.69}, "bottom": {"ionisation_energy": 8.38, "electron_affinity": 2.69}, "gap": 5.69}, "one-shot HSE06": {"top": {"ionisation_energy": 9.23, "electron_affinity": 2.52}, "bottom": {"ionisation_energy": 9.23, "electron_affinity": 2.52}, "gap": 6.71}}, "the_crystal's_edges": {"r²SCAN+rVV10": {"top": {"ionisation_energy": 8.33, "electron_affinity": 2.77}, "bottom": {"ionisation_energy": 8.33, "electron_affinity": 2.77}, "gap": 5.56}, "one-shot HSE06": {"top": {"ionisation_energy": 9.17, "electron_affinity": 2.61}, "bottom": {"ionisation_energy": 9.17, "electron_affinity": 2.6}, "gap": 6.57}}, "change_in_the_crystal's_ionisation_energy_from_the_bare_film_as_the_faces'_mean": {"r²SCAN+rVV10": 1.3, "one-shot HSE06": 1.29, "methods_agree_on_the_sign": "yes"}}, "r²SCAN+rVV10_structure": {"about": "Coordinations are Hoppe's effective ones, with their weighted bond lengths. An anion's charge is Bader's, with its hydrogens'. A face's anions are those down to 1.2 Å under its outer layer of cations.", "space_group_within_0.05_A": "P-1", "its_cut_leaves_two_like_faces": true, "the_crystal": {"coordination": 4.9, "bond_A": 1.85, "bader_charge_e": 2.5, "anions": ["8 O on 3 cations at 1.81 Å, -1.66 e", "4 O on 4 cations at 1.93 Å, -1.68 e"]}, "layers_of_cations_from_the_top": {"coordination": [4.8, 4.9, 4.9, 4.9, 4.9, 4.8], "bond_A": [1.833, 1.849, 1.85, 1.85, 1.849, 1.833], "bader_charge_e": [2.51, 2.5, 2.5, 2.5, 2.5, 2.51]}, "spacings_between_them_A": [2.87, 2.84, 2.866, 2.839, 2.87], "their_changes_from_the_crystal's_percent": [0.1, -0.1, -0.1, -0.1, 0.1], "each_face's_anions_and_any_foreign_ones_inside": {"top": ["2 F on 1 cation at 1.75 Å, -0.85 e", "1 FH on 0 cations, -0.00 e", "2 O on 3 cations at 1.83 Å, -1.65 e", "2 O on 4 cations at 1.93 Å, -1.68 e", "2 OH on 2 cations at 1.77 Å, -0.84 e"], "bottom": ["2 F on 1 cation at 1.75 Å, -0.85 e", "1 FH on 0 cations, -0.00 e", "2 O on 3 cations at 1.83 Å, -1.65 e", "2 O on 4 cations at 1.93 Å, -1.68 e", "2 OH on 2 cations at 1.77 Å, -0.84 e"]}, "cell_A": [[5.807, 0.0, 0.0], [0.0, 5.61, 0.0], [0.0, 0.0, 35.0]], "fractional_positions": {"F": "0.0409 0.7423 0.8003; 0.4985 0.9434 0.7431; 0.9988 0.9624 0.7429; 0.7514 0.2384 0.2570; 0.2516 0.2573 0.2569; 0.7081 0.4589 0.1997", "H": "0.0293 0.8638 0.7806; 0.0084 0.5551 0.7684; 0.4990 0.6785 0.7515; 0.2511 0.5223 0.2485; 0.7417 0.6460 0.2315; 0.7204 0.3373 0.2194", "O": "0.4998 0.5044 0.7436; 0.0011 0.4692 0.7434; 0.7480 0.1943 0.6922; 0.2523 0.1936 0.6920; 0.7525 0.7382 0.6879; 0.2477 0.7381 0.6878; 0.5004 0.9510 0.6382; 0.9999 0.9525 0.6382; 0.5001 0.4997 0.6341; 0.0001 0.4996 0.6339; 0.2505 0.2133 0.5830; 0.7498 0.2134 0.5830; 0.7501 0.7328 0.5800; 0.2501 0.7329 0.5800; 0.0001 0.4463 0.5289; 0.5001 0.4465 0.5288; 0.0001 0.9951 0.5250; 0.5001 0.9951 0.5250; 0.2501 0.2057 0.4750; 0.7501 0.2057 0.4750; 0.2501 0.7542 0.4711; 0.7501 0.7545 0.4711; 0.5001 0.4678 0.4200; 0.0001 0.4678 0.4200; 0.0005 0.9874 0.4170; 0.4997 0.9874 0.4169; 0.7501 0.7010 0.3660; 0.2501 0.7009 0.3659; 0.7502 0.2482 0.3618; 0.2499 0.2497 0.3617; 0.5025 0.4625 0.3122; 0.9977 0.4625 0.3121; 0.4979 0.0072 0.3080; 0.0021 0.0065 0.3078; 0.7492 0.7317 0.2565; 0.2504 0.6964 0.2564", "Al": "0.7502 0.4683 0.7151; 0.2508 0.4676 0.7147; 0.5003 0.9812 0.6933; 0.0001 0.9818 0.6932; 0.7502 0.7093 0.6331; 0.2500 0.7094 0.6331; 0.5002 0.2223 0.6111; 0.0001 0.2227 0.6109; 0.5002 0.7235 0.5519; 0.0001 0.7235 0.5519; 0.2502 0.2364 0.5299; 0.7500 0.2364 0.5299; 0.0002 0.9643 0.4701; 0.5000 0.9643 0.4700; 0.7501 0.4773 0.4480; 0.2501 0.4773 0.4480; 0.7501 0.9780 0.3891; 0.2501 0.9784 0.3888; 0.5002 0.4911 0.3669; 0.0000 0.4912 0.3668; 0.7501 0.2189 0.3068; 0.2499 0.2194 0.3067; 0.4994 0.7331 0.2853; 0.0000 0.7324 0.2849"}}, "notes_on_the_results": {"doubts": ["The bare film that its change counts from lies on another cut of the crystal, so that change includes rearranging the film from one cut to the other.", "Some of its molecules are on no cation, and can turn at little cost, so its levels and the vacuum's step are those of just one of many nearly tied arrangements."]}, "run_times": ["a crystal's r²SCAN+rVV10 relaxation in VASP, with steps from PET-MAD (10 atoms): 394 s on 16 vCPUs (Intel Xeon).", "a search of the faces with the learned potential PET-MAD, 6 runs (30 to 72 atoms): 176 to 583 s each on 16 vCPUs (AMD EPYC, Intel Xeon).", "a film's r²SCAN+rVV10 relaxation in VASP, with steps from PET-MAD (30 atoms): 309 s on 16 vCPUs (AMD EPYC).", "a film's r²SCAN+rVV10 relaxation in VASP, with steps from PET-MAD, 5 runs (72 atoms): 751 to 1,229 s each on 32 vCPUs (AMD EPYC, Intel Xeon).", "relaxations with the learned potential PET-MAD, 2 runs (30 to 72 atoms): 23 to 32 s each on 8 vCPUs (Intel Xeon).", "a film's single points in VASP, in r²SCAN+rVV10, r²SCAN, PBEsol and the LDA, with Bader's charges by critic2 (72 atoms): 602 s on 32 vCPUs (Intel Xeon).", "a film's one-shot HSE06 single point in VASP, after one in r²SCAN+rVV10, 2 runs (30 to 72 atoms): 154 to 972 s each on 16 vCPUs (AMD EPYC, Intel Xeon).", "a crystal's single points in VASP, in r²SCAN+rVV10, r²SCAN, PBEsol and the LDA, with Bader's charges by critic2, 2 runs (10 to 20 atoms): 132 to 187 s each on 16 vCPUs (AMD EPYC).", "a crystal's one-shot HSE06 single point in VASP, after one in r²SCAN+rVV10 (20 atoms): 72 s on 16 vCPUs (Intel Xeon).", "a crystal's one-shot HSE06 single point in VASP, after one in r²SCAN+rVV10, 3 runs (10 atoms): 91 to 212 s each on 8 vCPUs (AMD EPYC).", "a crystal's r²SCAN+rVV10 relaxation in VASP, with steps from PET-MAD (10 atoms): 409 s on 8 vCPUs (AMD EPYC).", "a crystal's single points in VASP, in r²SCAN+rVV10, r²SCAN, PBEsol and the LDA, with Bader's charges by critic2, 2 runs (10 atoms): 132 to 185 s each on 8 vCPUs (AMD EPYC).", "a film's single points in VASP, in r²SCAN+rVV10, r²SCAN, PBEsol and the LDA, with Bader's charges by critic2 (30 atoms): 259 s on 16 vCPUs (AMD EPYC).", "a film's HSE06 single point in VASP, after one in r²SCAN+rVV10 (30 atoms): 613 s on 32 vCPUs (AMD EPYC).", "a crystal's HSE06 single point in VASP, after one in r²SCAN+rVV10 (10 atoms): 283 s on 16 vCPUs (AMD EPYC).", "a molecule's r²SCAN+rVV10 relaxation in VASP, and its single points in the other functionals (2 atoms): 496 s on 16 vCPUs (AMD EPYC)."]}